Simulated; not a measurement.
{"formula": "Mg2GaPN4", "space_group": "Pmn2_1", "property": "piezoelectric response", "method": {"name": "r²SCAN, from the Berry phases and stresses of strained cells, the Born charges and the vibrations at Γ, at 0 K", "program": "dft", "known_error": "In our tests of r²SCAN on three crystals like wurtzite, d₃₃ was 2 to 20% from the measured one, and a soft crystal's coefficients, or those whose electrons' and atoms' parts largely cancel, can be much further off."}, "notes": ["The coefficients are the independent ones of one domain, in Voigt's notation, with x along a and y in the plane of a and b. e is for a held strain, and d for a free crystal.", "The remaining notes are on the crystal's structure and ground state.", "The gap in r²SCAN is typically 20 to 30% too narrow, by our tests."], "structure": {"cell": {"a": 6.144, "b": 5.633, "c": 5.075}, "sites": [["Mg", "4b", 0.2479, 0.171, 0], ["Ga", "2a", 0, 0.3542, 0.4933], ["P", "2a", 0, 0.6644, 0.9904], ["N", "2a", 0, 0.3924, 0.1112], ["N", "2a", 0, 0.6553, 0.667], ["N", "4b", 0.2226, 0.8126, 0.089]], "relaxed_in": "r²SCAN", "starting_structure": "a calculated one from the Alexandria database"}, "values": {"largest_longitudinal_e_C_per_m2": 1.23, "largest_longitudinal_d_pC_per_N": 5.4, "largest_shear_d_pC_per_N": 7.7, "size_of_hydrostatic_d_pC_per_N": 0.1, "largest_longitudinal_g_mV_m_per_N": 60.0, "largest_thickness_coupling_k2_percent": 5.5, "largest_shear_thickness_coupling_k2_percent": 7.7, "largest_clamped_film_e31f_C_per_m2": 1.15, "largest_harvesting_figure_GPa": 15.4, "e_C_per_m2": {"e15": 0.46, "e24": 0.33, "e31": 0.46, "e32": 0.73, "e33": -1.23}, "d_pC_per_N": {"d15": 5.6, "d24": 3.3, "d31": 1.6, "d32": 3.7, "d33": -5.4}, "elastic_constants_GPa": {"C11": 334, "C12": 95.6, "C13": 79.9, "C22": 319, "C23": 108, "C33": 322, "C44": 102, "C55": 82.3, "C66": 55.0}}, "ground_state": {"method": "r²SCAN", "program": "dft", "energy_above_hull_meV_per_atom": 34, "magnetic_order": "none"}, "notes_on_the_results": {"notes": ["The longitudinal e is largest in size along c, at −1.23 C/m². Of that, +0.52 comes from the electrons with the atoms held, and −1.75 from the atoms' shifts.", "A plate's most nearly longitudinal thickness vibration has a coupling k² of up to 5.5%, with the plate's normal along c. Along it, the static permittivity with the cell held is 9.1, and the stiffness against stretching is 322 GPa. A shear thickness vibration's k² is up to 7.7%, with the normal along (x, y, z) = (0.00, 0.56, 0.83). Its motion is along (x, y, z) = (0.00, 0.84, −0.54), with an e of 0.81 C/m² in size and a stiffness at zero field of 106 GPa. The static permittivity along that normal is 8.5.", "In a film that its substrate holds in the plane, the transverse coefficient e₃₁,f, which is the charge on its faces for a stretch in the plane, is up to 1.15 C/m² in size, with the film's normal along c. With that normal, e₃₁,f is +1.15 C/m² for a stretch along (x, y, z) = (0.00, 1.00, 0.00), against +0.77 for one across that. Of the +1.15, −0.52 comes from the electrons with the atoms held, and +1.67 from the atoms' shifts. The harvesting figure e₃₁,f²/ε is up to 15.4 GPa, with the normal along c, where the film's relative permittivity is 9.6.", "In size, the largest longitudinal d is 5.4 pC/N, along c. The largest voltage coefficient g of a plate with electrodes on its faces, which is d over the free crystal's permittivity, both along its normal, is 60.0 mV m/N, along c. The largest shear coefficient of any cut is 7.7 pC/N in size, with the field along (x, y, z) = (0.00, 0.54, 0.84), and the shear in a plane that contains the field. The hydrostatic coefficient, which is the polarisation that an equal pressure on all sides gives, is 0.1 pC/N in size. For a field along the polar axis, in whichever sense gives the larger result, the least of the three principal strain coefficients is −3.7 pC/N."]}, "run_times": {"this_property": ["r²SCAN DFPT Γ-point phonons, permittivity and Born charges with their ground state (16 atoms, 54 k-points, further k-points of its own for the field's response): 47 s on 16 vCPUs (AMD EPYC).", "r²SCAN single point with Berry-phase polarisation, 7 runs (16 atoms, 100 k-points): 32 to 46 s each on 4 vCPUs (AMD EPYC), summing to 4.6 min.", "Together these used 31 vCPU-minutes."]}}